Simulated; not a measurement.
{"formula": "CaAl2I8", "space_group": "C2/m", "property": "orbital make-up of the electronic states", "method": {"name": "r²SCAN+rVV10, with Löwdin's projections of the states", "program": "our DFT code", "known_error": "In our tests on 61 crystals, our DFT code and VASP agreed within 0.05 eV on a centre and 1 point on a share nine times in ten, but another choice of orbitals often changes a share by 10 to 60% of itself, and typically moves a centre by 0.1 eV, or by 0.3 for an early metal's d and 0.7 for a metal's p."}, "notes": ["Our DFT code projects the states on free atoms' orbitals, made orthogonal by Löwdin's method, and our own script averages over energy, so counts and shares are approximate.", "A shell's centre is the mean energy of the middle 80% of its filled states, over all its element's atoms, and its marks are the means around their 10% and 90% points. Its count includes its share of the bonds, so a formally empty shell has one too.", "Energies are from the valence-band top, and states are counted down to −17 eV. A shell may have gaps between its marks, so its centre is a mean and needn't be a level. Weight in a distant band can pull a mark far out, and the centre too.", "The shares of the highest filled and the lowest empty state are means over any states that are degenerate with them. Those within 0.3 eV can differ, since a flatter band nearby can outweigh that state.", "The empty d shell of Ca is projected on for the shares, and not for the counts.", "The d shell of Ca is wide enough to take in part of the neighbours' states, so its weight in the filled states can be too high.", "These states are calculated without spin–orbit coupling, which would split I 5p.", "The remaining notes are on the crystal's structure and ground state.", "The crystal lies 10 meV per atom above another structure of this formula, one built by analogy with a form of CdAl₂Cl₈, in space group Pc.", "The gap of a halide in r²SCAN+rVV10 is typically 25 to 35% too narrow, by our tests.", "With spin–orbit coupling a gap in r²SCAN+rVV10 is usually too narrow, so it needn't be nearer the real one than the gap without."], "caution": "Some of these results are doubtful; see the notes after them.", "values": {"filled_shells": {"Al 3p": {"electrons_per_atom": 1.8, "centre_eV": null, "lower_mark_eV": null, "upper_mark_eV": -1.9}, "I 5p": {"electrons_per_atom": 5.3, "centre_eV": -1.45, "lower_mark_eV": -3.2, "upper_mark_eV": -0.3}}, "shares_within_0.3_eV_of_the_valence_band_top_percent": {"I 5p": 98, "Al 3p": 1, "Ca 3d": 1, "the rest": 1}, "shares_within_0.3_eV_of_the_conduction_band_bottom_percent": {"I 5p": 28, "Ca 3d": 14, "Al 3p": 2, "the rest": 56}, "shares_of_the_highest_filled_state_percent": {"I 5p": 98, "Ca 3d": 1}, "shares_of_the_lowest_empty_state_percent": {"I 5p": 30, "Ca 3d": 9, "Al 3p": 2, "the rest": 59}}, "structure": {"cell": {"a": 14.985, "b": 8.747, "c": 7.03, "beta": 93.5}, "sites": [["Ca", "2a", 0, 0, 0], ["Al", "4i", 0.1771, 0, 0.6258], ["I", "4i", 0.1782, 0, 0.2616], ["I", "4i", 0.3364, 0, 0.7557], ["I", "8j", 0.0908, 0.2345, 0.741]], "relaxed_in": "r²SCAN+rVV10", "starting_structure": "a calculated one from the Open Quantum Materials Database"}, "ground_state": {"method": "r²SCAN+rVV10", "program": "our DFT code", "energy_above_hull_meV_per_atom": 10, "magnetic_order": "none"}, "notes_on_the_results": {"notes": ["Part of Al 3p lies far down, among the s bands, which pull its lower mark down to −11.8 eV, and can pull its centre too, which comes out at −5.26 eV, so neither is given as a value.", "The rest of the states lies in shells that aren't named, such as most elements' outer s, or in no orbital, as between the atoms. At the conduction-band bottom it is so large that the named shells are a poor description. Most metals' empty p shells aren't projected on, so their neighbours' counts and shares take in part of that weight.", "The remaining notes are on the crystal's structure and ground state.", "The crystal's relaxation moved far from the starting structure."]}, "run_times": {"this_property": ["Our DFT code, r²SCAN+rVV10 single point with density of states, 2 runs (11 atoms, 4×4×4 k-mesh, 8×8×8 k-mesh for the density of states): 66 to 89 s each on 16 vCPUs (Intel Xeon).", "Of these, the runs added for the analysis of the shells (methods run: r²SCAN+rVV10) used 24 vCPU-minutes.", "Of these, the runs added for the analysis of the band edges (methods run: r²SCAN+rVV10) used 18 vCPU-minutes.", "A calculation may also rest on runs that weren't added for it."]}}